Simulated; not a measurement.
{"formula": "Sr2NiTeO6", "space_group": "C2/m", "property": "surface energy and band edges", "of": {"face": "(2 0 -1)", "termination": "half a plane of Ni, with SrO2 at 1.08 Å beneath it as cut"}, "method": {"name": "r²SCAN+U (U = 2.4 eV on Ni) on a slab", "program": "dft", "known_error": "Magnets with a gap are untested, and on ten faces of other crystals ionisation energies were on average 0.8 eV too low in r²SCAN and 0.4 eV off in HSE06, and up to 1.7 and 1.1 too low. No slab in those tests had a U."}, "notes": ["The slab was started in the crystal's magnetic order, and no other was tried at the face.", "The band edges are the crystal's own, and leave out the face's states in the gap.", "The moments are sizes, for each element's outermost atoms, however deep those lie. Each is within a sphere whose radius is about 0.4 of its atom's shortest bond, so a change in that bond at the face changes the value by that alone.", "The cut leaves half of one plane on each side, and a face that ends in a whole plane can have very different values.", "With a U, the d or f electrons at a face may have several states, and no other was sought.", "The slab is bare and stoichiometric. A learned potential (PET-OMat) chose its cut and starting positions, from which r²SCAN+U relaxed it, with its middle held. A reconstruction may have been missed.", "The values leave out spin–orbit coupling.", "The remaining notes are on the crystal's structure and ground state.", "In our tests on oxides of divalent Mn or Ni, the gap in r²SCAN with a U was mostly too narrow, by up to 1.8 eV.", "r²SCAN+U can choose the wrong magnetic order, or give one to a crystal that really has none."], "values": {"surface_energy_J_per_m2": 1.21, "ionisation_energy_eV": 5.32, "electron_affinity_eV": 2.37, "gap_at_face_eV": 2.76, "empty_surface_states_below_conduction_bottom_eV": 0.2, "tensile_surface_stress_averaged_over_directions_N_per_m": -1.0, "outer_atoms_move_out_from_slab_middle_A": {"Ni": -0.58}, "moment_within_spheres_of_topmost_atoms_μB": {"Ni": 1.53}, "their_moment_within_spheres_in_the_crystal_μB": {"Ni": 1.71}}, "structure": {"cell": {"a": 9.681, "b": 5.584, "c": 5.649, "beta": 125.54}, "sites": [["Sr", "4i", 0.2503, 0, 0.7475], ["Ni", "2a", 0, 0, 0], ["Te", "2d", 0, 0.5, 0.5], ["O", "4i", 0.2595, 0, 0.2026], ["O", "8j", 0.0302, 0.2581, 0.2915]], "relaxed_in": "r²SCAN+U (U = 2.4 eV on Ni)", "starting_structure": "a calculated one from the Materials Project", "slab": {"atoms": 100, "thickness_A": 22.9, "surface_cell": {"a": 5.6, "b": 9.68, "gamma": 89.8}}}, "ground_state": {"method": "r²SCAN+U", "program": "dft", "energy_above_hull_meV_per_atom": 0, "magnetic_order": "antiferromagnetic"}, "notes_on_the_results": {"notes": ["A calculation of the band edges in HSE06 failed.", "The cut breaks 14.8 Sr–O (2.63 Å) and 11.1 Ni–O (2.07 to 2.08 Å) bonds per nm², for the two new faces together."]}, "run_times": {"this_property": ["The learned potential PET-OMat, first guess at the structure, which DFT may not use (20 atoms): 7 s on 4 vCPUs (Intel Xeon).", "The learned potential PET-OMat, screening and relaxations of candidate slabs, 4 runs: from 2.2 min (at most 96 atoms, 1 face) to 11 min (at most 200 atoms, 3 faces) on 16 vCPUs, summing to 20 min.", "r²SCAN+U relaxation in a fixed cell, 6 runs (6 k-points, spin-polarised, cell with vacuum): from 87 s (60 atoms, 5 steps) to 4.4 min (100 atoms, 7 steps) on 16 vCPUs (AMD EPYC), summing to 17 min.", "r²SCAN+U single point, 12 runs (spin-polarised): from 12 s (20 atoms, 72 k-points) to 3.8 min (100 atoms, 12 k-points, cell with vacuum) on 16 vCPUs (AMD EPYC), summing to 19 min.", "r²SCAN+U single point with band energies, 4 runs (spin-polarised): from 8 s (20 atoms, 36 k-points, bands at 1 k-point) to 7.8 min (100 atoms, 12 k-points, bands at 22 k-points, cell with vacuum) on 16 vCPUs (AMD EPYC), summing to 23 min.", "HSE06 single point with band energies (20 atoms, 36 k-points, bands at 4 k-points, spin-polarised): 88 s on 16 vCPUs (AMD EPYC).", "HSE06 single point, unfinished, 3 runs (60 atoms, 6 k-points, spin-polarised, cell with vacuum): 5.0 h each on 16 vCPUs (AMD EPYC), summing to 15 h.", "Together these used 261 vCPU-hours.", "These runs were for 3 cuts of its faces together."]}}